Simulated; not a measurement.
{"formula": "SrZnOTe", "space_group": "P6_3mc", "property": "Seebeck coefficient against doping and temperature", "of": {"carriers": "holes"}, "method": {"name": "Boltzmann equation at a constant relaxation time, on HSE06's bands with spin–orbit coupling, as our own script fitted them to its levels and r²SCAN's", "program": "The DFT code and BoltzTraP2 26.3.1", "known_error": "In our only tests with gaps over 1 eV in r²SCAN, on three oxides and TiCoSb, whose gaps reach 2.2 eV, it fell short of all 14 measured coefficients, typically by a third. Our checks add no k-points between the lines that a note describes, so a value can occasionally be off by several times what they show, above all where many bands cross near an edge, as in a supercell."}, "notes": ["Each mass is that of one parabolic band with as many holes and the same conductivity or Seebeck coefficient.", "While one sign of carrier conducts, the coefficient depends on how the relaxation time changes with energy, and not on its length. The second set of values has scattering in proportion to the density of states, which in doped crystals missed measurements by more, nearly always falling short, and sometimes had the wrong sign.", "The highest power factor is sought among the dopings of 10¹⁷ to 10²¹ per cm³ that give the coefficient the carriers' own sign, and leave the Fermi level within 0.5 eV of the gap.", "Doping only moves the Fermi level in the static crystal's bands, which is crude at 10²¹ per cm³. Phonon drag and polarons are left out, and whether the crystal can be so doped or so heated isn't calculated.", "The remaining notes are on the crystal's structure and ground state.", "The gap of an oxide of Zn, Cd, In or tetravalent Sn in r²SCAN is often half the real one.", "With spin–orbit coupling a gap in r²SCAN is usually too narrow, so it needn't be nearer the real one than the gap without."], "caution": "Some of these results are doubtful; see the notes after them.", "values": {"net_doping_per_cm3": [1e+18, 1e+19, 1e+20, 1e+21], "seebeck_coefficient_microvolt_per_K": {"300 K": [430, 240, 87, 17], "600 K": [523, 327, 144, 38], "900 K": [573, 376, 186, 62]}, "seebeck_coefficient_with_scattering_by_density_of_states_microvolt_per_K": {"300 K": [369, 180, 52, -1], "600 K": [465, 270, 100, 2], "900 K": [519, 322, 137, 11]}, "seebeck_coefficient_by_axis_microvolt_per_K": {"a": {"300 K": [431, 240, 88, 16], "600 K": [524, 328, 145, 37], "900 K": [574, 376, 186, 61]}, "c": {"300 K": [401, 207, 38, null], "600 K": [476, 279, 99, null], "900 K": [534, 337, null, 102]}}, "conductivity_over_relaxation_time_1e18_per_ohm_m_s": {"300 K": [0.083, 0.81, 7.0, 32], "600 K": [0.07, 0.69, 6.2, 32], "900 K": [0.06, 0.6, 5.5, 32]}, "conductivity_over_relaxation_time_by_axis_1e18_per_ohm_m_s": {"a": {"300 K": [0.12, 1.2, 10, 47], "600 K": [0.1, 1.0, 9.2, 47], "900 K": [0.089, 0.88, 8.1, 47]}, "c": {"300 K": [0.005, 0.047, 0.25, null], "600 K": [0.003, 0.029, 0.2, null], "900 K": [0.0021, 0.021, null, 0.97]}}, "fermi_level_below_the_valence_band_top_eV": {"300 K": [-0.06, 0.0, 0.11, 0.44], "600 K": [-0.19, -0.07, 0.09, 0.43], "900 K": [-0.34, -0.16, 0.05, 0.42]}, "conductivity_mass_in_electron_masses": {"300 K": [0.34, 0.35, 0.4, 0.89], "600 K": [0.4, 0.41, 0.45, 0.88], "900 K": [0.47, 0.47, 0.52, 0.89]}, "seebeck_mass_in_electron_masses": {"300 K": [0.61, 0.62, 0.66, 0.55], "600 K": [0.63, 0.63, 0.62, 0.63], "900 K": [0.62, 0.62, 0.61, 0.7]}, "highest_power_factor_over_relaxation_time_1e10_W_per_m_K2_s": {"300 K": 6.1, "600 K": 13, "900 K": 19}, "doping_at_that_power_factor_per_cm3": {"300 K": 4e+19, "600 K": 8e+19, "900 K": 1e+20}, "seebeck_coefficient_at_that_power_factor_microvolt_per_K": {"300 K": 134, "600 K": 164, "900 K": 168}, "gap_of_these_bands_eV": 2.61}, "structure": {"cell": {"a": 4.185, "c": 12.374}, "sites": [["Sr", "2b", "1/3", "2/3", 0], ["Zn", "2a", 0, 0, 0.1993], ["O", "2a", 0, 0, 0.0463], ["Te", "2b", "1/3", "2/3", 0.2878]], "relaxed_in": "r²SCAN", "starting_structure": "a calculated one, made by putting other elements into a structure from the Materials Project or the Crystallography Open Database and relaxing it with the learned potential PET-OMat"}, "ground_state": {"method": "r²SCAN", "program": "dft", "energy_above_hull_meV_per_atom": 12, "magnetic_order": "none"}, "notes_on_the_results": {"notes": ["The bands are r²SCAN's, corrected by a fit to HSE06's own levels at 39 k-points. Near the edges the fit misses a point that is left out of it by about 1 meV, on average.", "The bands have a gap of 2.61 eV, against a gap of 2.23 eV in r²SCAN with spin–orbit coupling.", "The sums count the calculated bands' states within 1.2 eV of the band edges, with BoltzTraP2's limit on the Fermi function's argument (fd._FD_XMAX) set to 60. For the second set, our script finds the mean squared velocity at each energy in bins of 0.005 meV, on up to eight randomly shifted k-meshes.", "BoltzTraP2 interpolated the bands from 143 k-points that symmetry leaves distinct, and misses further points near the edges by about 1 meV. The crystal's lattice planes lie up to 12.4 Å apart, so each k-point near a band edge was put on a line of 12 across the zone, at right angles to those planes. As a check, the sums were repeated with lines of half as many, and with a Fourier series that is smoother from one line to the next, each time with other random shifts. That changes the given tables of Seebeck coefficients and conductivities by 3% or less, with a coefficient's size taken as at least 86 μV/K and at most 500. The values along an axis are null wherever it conducts under 2% as well as the best, since the fit's errors of a few meV can exceed the bands' own dispersion along it.", "The values without an axis are for grains of all orientations side by side. It can conduct under 5% as well along c as it does at best, so the coefficient there is of little use."]}, "run_times": {"this_property": ["r²SCAN+SOC single point with band energies, 3 runs (8 atoms, 72 k-points): from 10 s (bands at 17 k-points) to 30 s (bands at 59 k-points) on 16 vCPUs (Intel Xeon), summing to 61 s.", "r²SCAN+SOC single point with band energies (8 atoms, 72 k-points, bands at 8 k-points): 25 s on 4 vCPUs (Intel Xeon).", "Gaussian-process model of a hybrid's correction to the bands, 3 runs: 1 s each on 4 vCPUs (AMD EPYC), summing to 3 s.", "HSE06+SOC single point with band energies, 2 runs (8 atoms, 32 k-points, light settings): 3.3 min (bands at 13 k-points) and 4.7 min (bands at 18 k-points) on 16 vCPUs (Intel Xeon).", "r²SCAN+SOC single point with band energies (8 atoms, 72 k-points, bands at 77 k-points): 39 s on 16 vCPUs (Intel Xeon).", "BoltzTraP2, band interpolation and Boltzmann transport, 3 runs (8 atoms, 14 bands): from 29 s to 34 s (both of those: 143 irreducible k-points) on 4 vCPUs (AMD EPYC), summing to 95 s.", "Together these used 2.7 vCPU-hours."]}}